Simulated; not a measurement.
{"formula": "In2ZrBr2Cl4", "space_group": "C2/m", "property": "effective masses", "method": {"name": "r²SCAN+rVV10 without spin–orbit coupling or phonons, as the bare bands' conductivity masses, averaged over each edge's carriers at 300 K", "program": "The DFT code and BoltzTraP2 26.3.1", "known_error": "In our tests against HSE06 with spin–orbit coupling, r²SCAN's mean masses were 8% off for the electrons of 12 semiconductors and 13% off for the holes of nine, which were mostly too light."}, "notes": ["A carrier's mass is the harmonic mean over directions.", "The distance to the next band is the least at one k-point, among the states within 0.1 eV of the edge.", "Spin–orbit coupling on its heavy atoms can change the masses markedly.", "Coordinates of k are in the reciprocal axes of the conventional cell.", "The remaining notes are on the crystal's structure and ground state.", "The gap of a halide in r²SCAN+rVV10 is typically 25 to 35% too narrow, by our tests."], "caution": "The crystal's structure or ground state is in some doubt; see the notes after the results.", "values": {"electron_mass_mₑ": 2.2, "electron_masses_by_direction_mₑ": {"at 3° from the normal to the bc plane": 1.4, "along b": 2.7, "at 3° from c": 3.0}, "electron_density_of_states_mass_mₑ": 3.6, "effective_density_of_conduction_states_at_300_K_per_cm3": 1.7e+20, "conduction_bottom_at": "Γ", "distance_to_the_next_conduction_band_eV": 0.0, "hole_mass_mₑ": 0.87, "hole_masses_by_direction_mₑ": {"along b": 0.6, "at 13° from c": 0.93, "at 13° from the normal to the bc plane": 1.4}, "hole_density_of_states_mass_mₑ": 1.4, "effective_density_of_valence_states_at_300_K_per_cm3": 4.2e+19, "valence_top_at": "zone-boundary point k = (0.5, 0.5, −0.5)", "distance_to_the_next_valence_band_eV": 0.31}, "structure": {"cell": {"a": 12.674, "b": 6.998, "c": 7.135, "beta": 124.99}, "sites": [["In", "4i", 0.2435, 0, 0.7719], ["Zr", "2a", 0, 0, 0], ["Br", "4i", 0.2508, 0, 0.3134], ["Cl", "8j", 0.0294, 0.2469, 0.7876]], "relaxed_in": "r²SCAN+rVV10", "starting_structure": "a calculated one from the Alexandria database"}, "ground_state": {"method": "r²SCAN+rVV10", "program": "dft", "energy_above_hull_meV_per_atom": 4, "magnetic_order": "none"}, "notes_on_the_results": {"notes": ["Two bands meet at the conduction bottom, to within 5 meV.", "The remaining notes are on the crystal's structure and ground state.", "The crystal's relaxation moved far from the starting structure."]}, "run_times": {"this_property": ["r²SCAN+rVV10 single point with band energies, 5 runs (9 atoms, 48 k-points): from 7 s (bands at 282 k-points) to 16 s (bands at 320 k-points) on 16 vCPUs, summing to 53 s.", "BoltzTraP2, band interpolation and Boltzmann transport (9 atoms, 5 bands, 560 irreducible k-points): 5 s on 4 vCPUs (Intel Xeon).", "Together these used 14 vCPU-minutes."]}}